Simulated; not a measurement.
{"formula": "CaMg3SiN4", "space_group": "I4_1/a", "property": "surface energy and band edges", "of": {"face": "(1 1 0)", "termination": "N, with Ca at 0.25 Å, Ca at 0.49 Å and N at 1.25 Å beneath it as cut"}, "method": {"name": "r²SCAN on a slab, with HSE06 for the band edges that are marked so", "program": "dft", "known_error": "In our tests on ten faces, ionisation energies were on average 0.4 eV off in HSE06 and 0.8 in r²SCAN, and up to 1.1 and 1.7 too low (MgO), and seven faces' affinities 0.3 and 0.4 eV off on average, and up to 0.9 and 1.2; the surface energy is untested."}, "notes": ["The band edges are the crystal's own, and leave out the face's states in the gap.", "The cut isn't flat, but goes round some atoms.", "The slab is bare and stoichiometric. A learned potential (PET-OMat) chose its cut and starting positions, from which r²SCAN relaxed it, with its middle held. A reconstruction may have been missed.", "The remaining notes are on the crystal's structure and ground state.", "The gap in r²SCAN is typically 20 to 30% too narrow, by our tests."], "caution": "Some of these results are doubtful; see the notes after them.", "values": {"surface_energy_J_per_m2": 1.68, "ionisation_energy_eV": 4.06, "electron_affinity_eV": 0.97, "ionisation_energy_hse06_eV": 4.48, "electron_affinity_hse06_eV": 0.77, "gap_at_face_eV": 1.32, "filled_surface_states_above_valence_top_eV": 0.65, "empty_surface_states_below_conduction_bottom_eV": 1.12, "tensile_surface_stress_averaged_over_directions_N_per_m": 0.4, "outer_atoms_move_out_from_slab_middle_A": {"N": -0.35}}, "structure": {"origin_choice": 2, "cell": {"a": 11.376, "c": 13.413}, "sites": [["Ca", "16f", 0.2255, 0.0148, 0.4037], ["Mg", "16f", 0.0067, 0.3841, 0.3221], ["Mg", "16f", 0.0155, 0.0886, 0.0605], ["Mg", "16f", 0.0294, 0.094, 0.5612], ["Si", "16f", 0.0399, 0.0693, 0.8032], ["N", "16f", 0.0398, 0.3992, 0.9137], ["N", "16f", 0.0539, 0.4289, 0.699], ["N", "16f", 0.0877, 0.4226, 0.1843], ["N", "16f", 0.0992, 0.42, 0.4537]], "relaxed_in": "r²SCAN", "starting_structure": "a measured one from the Crystallography Open Database", "slab": {"atoms": 216, "thickness_A": 24.1, "surface_cell": {"a": 10.47, "b": 10.47, "gamma": 100.4}}}, "ground_state": {"method": "r²SCAN", "program": "dft", "energy_above_hull_meV_per_atom": 0, "magnetic_order": "none"}, "notes_on_the_results": {"notes": ["Relaxing moves N atoms by up to 1.2 Å, so the values are of a face that has rearranged, and may no longer end as it was cut.", "The cut breaks 13.0 Mg–N (1.97 to 2.57 Å) and 9.3 Ca–N (2.55 to 2.91 Å) bonds per nm², besides 1.9 Ca–N (3.18 Å) contacts, for the two new faces together.", "Another cut of this face gives 1.63 J/m²."]}, "run_times": {"this_property": ["The learned potential PET-OMat, first guess at the structure, which DFT may not use (72 atoms): 13 s on 4 vCPUs (AMD EPYC).", "The learned potential PET-OMat, screening and relaxations of candidate slabs, 6 runs: from 16 s (at most 128 atoms) to 8.8 min (at most 200 atoms, 5 faces) on 16 vCPUs (AMD EPYC), summing to 19 min.", "r²SCAN relaxation in a fixed cell, 8 runs (cell with vacuum): from 55 s (144 atoms, 4 k-points, 5 steps) to 4.6 min (216 atoms, 9 k-points, 5 steps) on 16 vCPUs (AMD EPYC), summing to 15 min.", "r²SCAN single point, 16 runs: from 13 s (72 atoms, 16 k-points) to 3.0 min (216 atoms, 9 k-points, cell with vacuum) on 16 vCPUs (AMD EPYC), summing to 14 min.", "r²SCAN single point with band energies, 5 runs: from 8 s (72 atoms, 2×2×2 k-mesh, bands at 1 k-point) to 7.3 min (216 atoms, 9 k-points, bands at 10 k-points, cell with vacuum) on 16 vCPUs (AMD EPYC), summing to 22 min.", "HSE06 single point with band energies (72 atoms, 2×2×2 k-mesh, bands at 1 k-point): 29 s on 32 vCPUs (AMD EPYC).", "HSE06 single point, 4 runs (144 atoms, 4 k-points, cell with vacuum): 4.8 to 7.5 min each on 16 vCPUs (AMD EPYC), summing to 26 min.", "Together these used 26 vCPU-hours.", "These runs were for 4 cuts of its faces together."]}}